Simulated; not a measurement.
{"formula": "Zr4AuGa3", "space_group": "Pmm2", "property": "plasma frequency and Fermi velocity", "method": {"name": "r²SCAN", "program": "The DFT code and BoltzTraP2 26.3.1", "known_error": "In our tests on 28 metals, its plasma frequencies missed the measured ones by 13% in the median and were mostly too high, most of all in the magnets Fe and FeSn, at 1.7 and 2.6 times the measured."}, "notes": ["BoltzTraP2 interpolated the bands from 245 irreducible k-points. The sums over the Fermi surface are at 300 K, without spin–orbit coupling. The plasma frequency is Drude's, unscreened. All electrons are taken to have one mean free path λ, which isn't calculated. Correlations that make electrons heavier are left out."], "structure": {"cell": {"a": 3.89, "b": 3.895, "c": 10.377}, "sites": [["Zr", "1a", 0, 0, 0], ["Zr", "1b", 0, 0.5, 0.2812], ["Zr", "1c", 0.5, 0, 0.4893], ["Zr", "1d", 0.5, 0.5, 0.7866], ["Au", "1a", 0, 0, 0.7202], ["Ga", "1b", 0, 0.5, 0.5509], ["Ga", "1c", 0.5, 0, 0.2181], ["Ga", "1d", 0.5, 0.5, 0.0582]], "relaxed_in": "r²SCAN", "starting_structure": "a calculated one from the Alexandria database"}, "values": {"plasma_frequency_eV": 3.33, "rms_fermi_velocity_1e5_m_per_s": 3.25, "resistivity_times_mean_free_path_1e-16_ohm_m2": 15.4, "lowest_plasma_frequency_eV": 1.88, "highest_plasma_frequency_eV": 4.4, "resistivity_times_mean_free_path_along_best_axis_1e-16_ohm_m2": 9.1, "resistivity_times_mean_free_path_along_worst_axis_1e-16_ohm_m2": 42.8}, "ground_state": {"method": "r²SCAN", "program": "dft", "energy_above_hull_meV_per_atom": 47, "magnetic_order": "none"}, "notes_on_the_results": {"notes": ["The plasma frequency is 4.40 eV along b, 3.23 along a and 1.88 along c, with a root mean square of 3.33. On their own k-mesh, these sums have 0.79 states per eV and atom at the Fermi level.", "The resistivity times λ is 9.10 × 10⁻¹⁶ Ω m² along b, 16.2 along a and 42.8 along c, with a harmonic mean of 15.4."]}, "run_times": {"this_property": ["r²SCAN single point with band energies (8 atoms, 288 k-points, bands at 98 k-points): 26 s on 4 vCPUs (AMD EPYC).", "r²SCAN single point with band energies, 2 runs (8 atoms, 288 k-points): 14 s (bands at 245 k-points) and 16 s (bands at 320 k-points) on 16 vCPUs (AMD EPYC).", "BoltzTraP2, band interpolation and Boltzmann transport, 2 runs (8 atoms, 7 bands): 3 s (98 irreducible k-points) and 3 s (245 irreducible k-points) on 4 vCPUs (AMD EPYC).", "Together these used 10 vCPU-minutes."]}}